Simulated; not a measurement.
{"material": "amorphous SiO₂/largely crystalline HfO₂ with an oxide layer of 75% Pm and 25% Pb", "family": "dipole layers between amorphous silica and largely crystalline hafnia", "design": {"dopant": "Pm", "codopant": "Pb", "share": 25}, "added_cations_1e14_per_cm2": {"Pb": 1.81, "Pm": 5.44}, "method": "Learned potentials made this structure. NEP89 quenched the two films, and PET-MAD relaxed them, and then, with every mass set to 25 u, melted the middle of the stack at 5000 K, held it at 3200 K for 4.5 ps, cooled it to 1400 K in 9 ps and then to 100 K, and relaxed it. r²SCAN in our DFT code at 500 eV (PAW, Γ point, dipole correction) then relaxed it for up to 12 steps, towards 0.12 eV/Å. Atoms tagged 0 stayed where the potentials put them, and those tagged 2 moved as one body. The undoped stacks' and crystalline oxides' values were calculated beforehand in our DFT code, with the same PAW files. A threshold shift is the vacuum step of a blank, which is the same stack with a layer of HfO₂, less this stack's. The learned potential is poor for open 4f shells, so it melted La in place of Pm, and only the DFT relaxation tells the two apart. There Pm is trivalent, with its 4f electrons held in the core, so their levels are left out of the gap.", "check_against_measurements": "This method missed its check: for six elements, differences between mean shifts were 0.32 V off, where 0.25 was allowed and predicting no change gives 0.44. That supports a large change's direction, and not its size. The other quantities are unchecked. No measured shift was compared for Pb. No measured shift was compared for Pm.", "limits": "There is no silicon channel, gate metal or fixed charge, and the layer was put at the interface by hand. The potentials have no explicit long-range electrostatics. PET-MAD's energies favour large dipoles more than r²SCAN's do, so it probably exaggerates differences between layers. The slab's free faces can set its gap. The melt's height is fixed by an assumed volume for each oxide, which the added thickness mostly repeats.", "note": "This is one small glass. Its step scatters from glass to glass by 0.6 to 1.2 V, depending on the layer, so only the mean of many is a prediction. A state's shares are as our DFT code divides it among the atoms, and another division would give other shares.", "caution": "Some of these results are doubtful; see the notes after them.", "zero_of_the_shifts": "The blank only adds HfO₂ to HfO₂, which should shift nothing, yet its vacuum step lies 0.26 ± 0.05 V from that of the stack with no layer, for an unknown cause. So the zero of these shifts is unsure by about that much, and those from the blank were mostly more negative than the measured ones.", "threshold_shift_of_all_cells_V": {"mean": -0.621, "standard_error": 0.069, "cells": 128, "mean_from_the_stack_with_no_layer": -0.356}, "r2SCAN": {"vacuum_step_hafnia_less_silica_eV": -1.978, "slab_gap_eV": 3.748, "highest_filled_state_shares": {"Si": 0.0, "O": 0.9, "Hf": 0.05, "Pm": 0.0, "Pb": 0.04}, "lowest_empty_state_shares": {"Si": 0.0, "O": 0.4, "Hf": 0.6, "Pm": 0.0, "Pb": 0.0}, "threshold_shift_V": 0.434, "largest_force_left_eV_per_angstrom": 0.087, "dopants": {"Pb": {"effective_coordination_number": 4.44, "oxygen_bond_angstrom": 2.42, "share_of_its_oxygens_on_Si": 0.44, "share_of_its_oxygens_on_Hf": 0.78}, "Pm": {"effective_coordination_number": 5.38, "oxygen_bond_angstrom": 2.374, "share_of_its_oxygens_on_Si": 0.4, "share_of_its_oxygens_on_Hf": 0.6}}, "Si_O_Si_bridges": 44, "oxygens_on_one_Si": 9, "O_O_bonds": 0}, "structure_from_the_learned_potentials": {"cell_angstrom": [10.5, 10.5, 29.0], "elements": "Si O Si Si Si O O O O Si O O Si O O O O O Si O O Si O O Si Si O Si O Si O O O O Si O O Si O Si O O O Si Si O Si Si Si O Si O O O Si O O O O O O O O Si O O O O O Si O O Hf O Hf O O O O O O Hf O O O Hf Hf O Hf O O Hf Hf Hf O O Hf O Hf O O Hf Hf Hf O Hf O O O Hf O O Hf Hf Hf O O O O O O Hf O O Hf O O O O O O O O O O Hf O O Hf Hf O O O O O O O Pm Pm Pb Pm O O Pb O O Pm O Pm O Pm O O", "tags": "0000100111000100000111001101100111011011100001101100001110011011110010002212121222122121222221112111211221222211221221211221112222211111121111111111111111111111111", "positions_angstrom": [[8.664, 9.329, 5.995], [10.185, 8.838, 5.934], [7.684, 6.596, 5.848], [7.259, 2.282, 8.274], [7.571, 7.99, 11.493], [2.057, 10.131, 5.916], [5.978, 1.662, 7.48], [10.358, 9.207, 15.186], [4.208, 10.306, 12.175], [2.782, 2.36, 9.013], [9.453, 3.037, 5.001], [3.985, 9.291, 7.391], [4.941, 5.082, 6.021], [6.502, 9.025, 12.114], [10.035, 4.465, 7.25], [1.264, 8.725, 7.979], [8.048, 9.364, 7.515], [1.68, 3.224, 8.047], [7.469, 8.053, 8.314], [7.18, 3.944, 11.745], [3.24, 7.662, 9.305], [3.82, 10.435, 10.596], [6.226, 5.941, 5.505], [8.746, 0.332, 5.384], [5.237, 4.445, 8.971], [6.204, 5.239, 11.673], [8.416, 2.32, 7.158], [8.793, 1.304, 10.86], [3.929, 3.556, 9.221], [5.539, 1.998, 5.934], [4.389, 0.881, 5.664], [9.04, 8.33, 12.096], [0.635, 8.13, 10.465], [7.902, 1.468, 9.52], [3.386, 0.126, 6.705], [1.677, 2.303, 10.296], [0.493, 4.693, 9.775], [2.026, 5.938, 5.868], [7.803, 1.292, 12.127], [5.089, 9.104, 12.964], [6.669, 3.668, 8.844], [6.88, 1.986, 5.011], [7.811, 8.13, 5.246], [4.512, 8.522, 8.692], [0.859, 4.606, 8.164], [9.75, 2.654, 11.234], [0.712, 3.475, 10.88], [1.22, 8.806, 6.358], [1.14, 8.924, 14.2], [5.504, 5.46, 10.205], [9.922, 4.499, 5.621], [8.8, 5.603, 5.226], [1.813, 5.718, 7.469], [5.887, 7.891, 8.173], [10.294, 9.132, 11.464], [1.269, 3.954, 12.308], [7.119, 6.529, 11.97], [4.932, 5.23, 7.624], [3.539, 5.602, 5.402], [2.349, 9.913, 10.189], [3.965, 1.484, 10.292], [0.9, 5.006, 5.105], [4.948, 9.558, 9.843], [1.849, 8.545, 9.455], [7.815, 8.094, 9.884], [5.441, 9.876, 14.356], [4.967, 3.49, 5.71], [1.839, 7.519, 5.615], [9.761, 10.496, 10.742], [8.409, 1.913, 5.587], [7.998, 6.759, 7.462], [3.024, 1.074, 7.949], [6.244, 5.251, 22.473], [7.355, 3.501, 22.183], [2.172, 1.612, 17.483], [10.077, 10.498, 21.985], [5.932, 3.408, 18.029], [7.686, 1.752, 23.997], [6.71, 2.645, 14.236], [4.877, 1.748, 23.949], [10.076, 3.494, 21.981], [3.579, 10.498, 23.572], [9.512, 1.746, 14.31], [2.107, 10.497, 22.18], [7.357, 0.003, 22.183], [10.088, 8.963, 17.113], [0.992, 1.748, 22.462], [3.313, 5.743, 19.118], [0.994, 8.748, 22.465], [2.435, 8.749, 23.995], [2.434, 1.751, 23.988], [8.832, 3.498, 23.57], [0.994, 5.247, 22.463], [10.051, 3.363, 19.81], [5.884, 5.298, 20.276], [8.985, 1.393, 19.586], [6.244, 8.752, 22.471], [6.315, 10.44, 18.389], [7.156, 5.153, 18.441], [3.008, 3.4, 17.674], [4.828, 0.001, 21.989], [4.653, 7.011, 19.804], [10.197, 7.106, 19.813], [8.831, 0.0, 23.572], [7.688, 5.249, 23.999], [9.496, 3.143, 16.158], [10.129, 1.749, 23.941], [4.878, 5.25, 23.948], [2.106, 6.998, 22.181], [6.241, 1.751, 22.472], [1.561, 7.395, 14.269], [6.179, 8.685, 20.363], [3.58, 6.997, 23.573], [3.577, 3.498, 23.572], [10.464, 0.055, 19.878], [10.074, 6.997, 21.981], [4.878, 8.748, 23.945], [3.783, 8.759, 19.362], [2.435, 5.248, 23.994], [0.133, 3.588, 17.926], [3.394, 1.17, 19.19], [8.834, 6.998, 23.573], [7.688, 8.754, 23.998], [0.907, 1.841, 20.312], [4.781, 10.406, 19.832], [0.46, 5.251, 20.207], [4.826, 6.999, 21.988], [10.13, 5.246, 23.938], [4.826, 3.498, 21.99], [2.107, 3.5, 22.176], [10.13, 8.744, 23.941], [8.147, 8.81, 16.794], [0.824, 8.731, 20.397], [3.34, 5.114, 15.474], [5.969, 1.702, 20.315], [7.254, 8.53, 18.577], [9.16, 9.115, 19.151], [7.356, 7.002, 22.188], [8.386, 3.117, 13.243], [7.247, 1.876, 18.652], [3.67, 1.091, 16.382], [5.958, 6.978, 18.169], [5.01, 4.816, 12.674], [0.38, 7.31, 17.872], [4.283, 7.745, 13.081], [8.127, 3.714, 19.492], [2.262, 10.012, 14.649], [4.733, 3.232, 15.705], [1.489, 1.718, 13.75], [7.875, 0.189, 14.868], [5.291, 2.278, 12.259], [8.209, 4.597, 16.91], [0.719, 9.577, 12.724], [3.982, 9.374, 15.949], [8.342, 6.705, 19.2], [9.346, 4.265, 14.506], [4.19, 3.488, 19.73], [0.693, 0.037, 17.928], [1.929, 5.364, 17.253], [1.044, 2.362, 15.906], [2.929, 5.774, 13.3], [8.197, 1.703, 16.83], [3.64, 2.554, 13.774]]}, "structure_after_r2SCAN": {"cell_angstrom": [10.5, 10.5, 29.0], "elements": "Si O Si Si Si O O O O Si O O Si O O O O O Si O O Si O O Si Si O Si O Si O O O O Si O O Si O Si O O O Si Si O Si Si Si O Si O O O Si O O O O O O O O Si O O O O O Si O O Hf O Hf O O O O O O Hf O O O Hf Hf O Hf O O Hf Hf Hf O O Hf O Hf O O Hf Hf Hf O Hf O O O Hf O O Hf Hf Hf O O O O O O Hf O O Hf O O O O O O O O O O Hf O O Hf Hf O O O O O O O Pm Pm Pb Pm O O Pb O O Pm O Pm O Pm O O", "tags": "0000100111000100000111001101100111011011100001101100001110011011110010002212121222122121222221112111211221222211221221211221112222211111121111111111111111111111111", "positions_angstrom": [[8.664, 9.329, 5.995], [10.185, 8.838, 5.934], [7.684, 6.596, 5.848], [7.259, 2.282, 8.274], [7.608, 7.941, 11.484], [2.057, 10.131, 5.916], [5.978, 1.662, 7.48], [10.506, 9.28, 15.056], [4.304, 10.319, 12.17], [2.783, 2.362, 9.009], [9.453, 3.037, 5.001], [3.985, 9.291, 7.391], [4.941, 5.082, 6.021], [6.538, 8.976, 12.086], [10.035, 4.465, 7.25], [1.264, 8.725, 7.979], [8.048, 9.364, 7.515], [1.68, 3.224, 8.047], [7.469, 8.053, 8.314], [7.11, 3.898, 11.682], [3.245, 7.664, 9.308], [3.87, 10.451, 10.601], [6.226, 5.941, 5.505], [8.746, 0.332, 5.384], [5.237, 4.447, 8.964], [6.176, 5.23, 11.639], [8.416, 2.32, 7.158], [8.768, 1.302, 10.838], [3.926, 3.565, 9.228], [5.539, 1.998, 5.934], [4.389, 0.881, 5.664], [9.072, 8.319, 12.086], [0.634, 8.154, 10.434], [7.864, 1.462, 9.516], [3.386, 0.126, 6.705], [1.672, 2.278, 10.284], [0.494, 4.68, 9.776], [2.026, 5.938, 5.868], [7.78, 1.278, 12.113], [5.13, 9.057, 12.93], [6.671, 3.675, 8.828], [6.88, 1.986, 5.011], [7.811, 8.13, 5.246], [4.512, 8.522, 8.692], [0.859, 4.606, 8.164], [9.74, 2.644, 11.202], [0.716, 3.458, 10.871], [1.22, 8.806, 6.358], [1.222, 9.005, 13.995], [5.503, 5.49, 10.176], [9.922, 4.499, 5.621], [8.8, 5.603, 5.226], [1.813, 5.718, 7.469], [5.887, 7.891, 8.173], [10.274, 9.161, 11.395], [1.309, 3.918, 12.295], [7.152, 6.476, 11.971], [4.932, 5.23, 7.624], [3.539, 5.602, 5.402], [2.396, 9.92, 10.197], [3.992, 1.509, 10.324], [0.9, 5.006, 5.105], [4.972, 9.573, 9.821], [1.867, 8.567, 9.45], [7.841, 8.051, 9.878], [5.518, 9.751, 14.352], [4.967, 3.49, 5.71], [1.839, 7.519, 5.615], [9.696, 10.482, 10.645], [8.409, 1.913, 5.587], [7.998, 6.759, 7.462], [3.024, 1.074, 7.949], [6.4, 5.278, 22.275], [7.512, 3.528, 21.984], [2.277, 1.686, 17.404], [10.233, 10.526, 21.787], [6.105, 3.458, 17.794], [7.843, 1.779, 23.798], [6.661, 2.662, 14.195], [5.034, 1.776, 23.75], [10.232, 3.521, 21.783], [3.736, 10.525, 23.373], [9.597, 1.806, 14.183], [2.264, 10.525, 21.981], [7.514, 0.03, 21.985], [10.27, 8.949, 16.955], [1.149, 1.775, 22.264], [3.518, 5.732, 18.992], [1.15, 8.775, 22.266], [2.592, 8.776, 23.796], [2.591, 1.778, 23.79], [8.988, 3.526, 23.371], [1.15, 5.274, 22.265], [10.199, 3.376, 19.632], [6.07, 5.317, 20.09], [9.133, 1.412, 19.414], [6.401, 8.78, 22.273], [6.475, 10.479, 18.199], [7.358, 5.191, 18.244], [3.206, 3.43, 17.561], [4.984, 0.028, 21.79], [4.842, 7.038, 19.621], [10.355, 7.125, 19.631], [8.988, 0.028, 23.373], [7.845, 5.277, 23.801], [9.7, 3.154, 15.97], [10.286, 1.776, 23.743], [5.035, 5.277, 23.749], [2.262, 7.025, 21.983], [6.398, 1.779, 22.274], [1.57, 7.465, 13.931], [6.36, 8.722, 20.175], [3.737, 7.025, 23.375], [3.734, 3.525, 23.374], [10.613, 0.073, 19.69], [10.231, 7.024, 21.783], [5.034, 8.775, 23.746], [3.957, 8.788, 19.215], [2.591, 5.275, 23.795], [0.412, 3.565, 17.784], [3.574, 1.252, 19.07], [8.99, 7.026, 23.374], [7.844, 8.782, 23.8], [1.06, 1.854, 20.114], [4.942, 10.452, 19.642], [0.619, 5.273, 20.01], [4.983, 7.026, 21.79], [10.286, 5.274, 23.74], [4.983, 3.526, 21.791], [2.263, 3.527, 21.978], [10.286, 8.771, 23.742], [8.328, 8.834, 16.62], [0.983, 8.751, 20.208], [3.304, 5.143, 15.382], [6.135, 1.755, 20.119], [7.416, 8.566, 18.381], [9.334, 9.115, 18.966], [7.512, 7.029, 21.99], [8.344, 3.133, 13.18], [7.421, 1.911, 18.452], [3.761, 1.128, 16.295], [6.13, 7.011, 17.977], [4.966, 4.79, 12.619], [0.58, 7.273, 17.688], [4.296, 7.71, 12.992], [8.28, 3.731, 19.319], [2.375, 10.069, 14.421], [4.668, 3.233, 15.567], [1.545, 1.721, 13.613], [7.97, 0.172, 14.729], [5.296, 2.302, 12.237], [8.55, 4.671, 16.838], [0.707, 9.742, 12.598], [3.973, 9.416, 15.858], [8.494, 6.745, 19.048], [9.326, 4.305, 14.37], [4.492, 3.522, 19.499], [0.859, 0.043, 17.756], [2.072, 5.343, 17.272], [1.211, 2.375, 15.73], [2.951, 5.8, 13.274], [8.394, 1.756, 16.676], [3.656, 2.511, 13.697]]}, "notes_on_the_results": {"known_limit": "Where our DFT code holds a lanthanide's 4f shell in the core, it uses pslibrary's PAW files with an added f projector. That projector was set by agreement with VASP, so a repeat in VASP isn't wholly independent. "}, "run_times": ["melt and quench of 2 cells with the learned potential PET-MAD, 64 runs (163 atoms): 2,333 to 4,987 s each on 4 vCPUs (AMD EPYC, Intel Xeon).", "r²SCAN relaxation in our DFT code, 128 runs (163 atoms): 156 to 1,598 s each on 16 vCPUs (AMD EPYC, Intel Xeon).", "HSE06 single point in our DFT code, 4 runs (163 atoms): 1,265 to 1,348 s each on 16 vCPUs (AMD EPYC, Intel Xeon)."]}